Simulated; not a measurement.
{"formula": "BiCuO2", "space_group": "P2_1/m", "property": "effective masses", "method": {"name": "r²SCAN+rVV10 without spin–orbit coupling or phonons, as the bare bands' conductivity masses, averaged over each edge's carriers at 300 K", "program": "The DFT code and BoltzTraP2 26.3.1"}, "notes": ["The layers lie in the ab plane.", "A carrier's mass is the harmonic mean over directions.", "The distance to the next band is the least at one k-point, among the states within 0.1 eV of the edge.", "Spin–orbit coupling on its heavy atoms can change the masses markedly.", "Coordinates of k are in the reciprocal axes of the conventional cell.", "The remaining notes are on the crystal's structure and ground state.", "r²SCAN binds monovalent Cu in oxides too weakly against divalent Cu and the metal, by about 0.1 eV for each Cu atom in our test against measurement. So it makes Cu₂O unstable against CuO and Cu, though the real one is stable.", "r²SCAN+rVV10 puts Cu's and Ag's filled d levels too high, so such a compound's gap is typically 0.8 to 1.5 eV too narrow, and can close."], "caution": "Some of these results are doubtful; see the notes after them.", "structure": {"cell": {"a": 6.019, "b": 3.559, "c": 6.624, "beta": 117.71}, "sites": [["Bi", "2e", 0.0864, 0.25, 0.2723], ["Cu", "2e", 0.4667, 0.25, 0.8393], ["O", "2e", 0.1248, 0.25, 0.6964], ["O", "2e", 0.7994, 0.25, 0.9205]], "relaxed_in": "r²SCAN+rVV10", "starting_structure": "a calculated one from the Materials Project"}, "values": {"electron_mass_mₑ": 0.44, "electron_masses_by_direction_mₑ": {"at 5° from the normal to the ab plane": 0.31, "along b": 0.52, "at 5° from a": 0.58}, "electron_mass_within_layers_mₑ": 0.55, "electron_density_of_states_mass_mₑ": 0.44, "effective_density_of_conduction_states_at_300_K_per_cm3": 7.4e+18, "conduction_bottom_at": "zone-boundary point k = (0.5, 0, 0)", "distance_to_the_next_conduction_band_eV": 1.49, "hole_mass_mₑ": 1.7, "hole_masses_by_direction_mₑ": {"along b": 1.0, "at 7° from the normal to the bc plane": 1.6, "at 7° from c": 6.2}, "hole_mass_within_layers_mₑ": 1.3, "hole_density_of_states_mass_mₑ": 3.5, "effective_density_of_valence_states_at_300_K_per_cm3": 1.7e+20, "valence_top_at": "near k = (0.5, 0.35, −0.5)", "distance_to_the_next_valence_band_eV": 0.32}, "ground_state": {"method": "r²SCAN+rVV10", "program": "dft", "energy_above_hull_meV_per_atom": 63, "magnetic_order": "none"}, "notes_on_the_results": {"notes": ["The gap of these bands, 0.98 eV, is well under HSE06's with spin–orbit coupling, 1.75, so their edges may be other states than the real ones, or have other shapes.", "The remaining notes are on the crystal's structure and ground state.", "Learned potentials relaxed some other structures of this formula and put them higher, and DFT didn't calculate them, so one may still be lower."], "on_the_method": {"known_error": "These bands' gap is far from HSE06's, which our tests don't cover, and a light band's mass can then be off by a factor of two or more."}}, "run_times": {"this_property": ["r²SCAN+rVV10 single point with band energies (8 atoms, 80 k-points, bands at 127 k-points): 13 s on 4 vCPUs (AMD EPYC).", "r²SCAN+rVV10 single point with band energies, 4 runs (8 atoms, 80 k-points): from 5 s (bands at 261 k-points) to 9 s (bands at 288 k-points) on 16 vCPUs (AMD EPYC), summing to 29 s.", "BoltzTraP2, band interpolation and Boltzmann transport (8 atoms, 4 bands, 636 irreducible k-points): 9 s on 4 vCPUs (Intel Xeon).", "Together these used 9.2 vCPU-minutes."]}}